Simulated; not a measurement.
{"formula": "CuB2O4", "space_group": "I-42d", "property": "electronic permittivity and Born charges", "method": {"name": "HSE06 perturbation theory, with the ions held, on the structure from r²SCAN, in its magnetic order and averaged over that order's domains", "program": "dft", "known_error": "In our tests of HSE06 on 15 magnetic insulators, beside four in which it gave no value or didn't finish, the electronic permittivity was typically 6% from the measured one, and no crystal's mean error was much over 10%, except in two compounds of Eu, whose values were 20 and 51% too high."}, "notes": ["The indices and the reflectance, at normal incidence, hold well below the gap and above the vibrations, and the polarisability is by Clausius and Mossotti's relation. A single permittivity is a mean over directions, and the single index and the reflectance follow from the mean electronic permittivity. The principal indices are listed lowest first, and the birefringence is their spread.", "Tensors have x along a and y in the plane of a and b, and a Born tensor is that of the atom at its site's listed position, with a row for each direction of the field. An element's sites are numbered in the structure's order.", "The structure's stability wasn't tested in HSE06.", "The remaining notes are on the crystal's structure and ground state.", "r²SCAN can choose the wrong magnetic order, or give one to a crystal that really has none."], "caution": "Some of these results are doubtful; see the notes after them.", "values": {"electronic_permittivity": 3.15, "refractive_index": 1.77, "principal_refractive_indices": [1.758, 1.782, 1.782], "birefringence": 0.023, "reflectance_below_the_gap": 0.078, "electronic_polarisability_Å3_per_formula_unit": 6.16, "electronic_permittivity_tensor": [[3.17, 0, 0], [0, 3.17, 0], [0, 0, 3.09]], "born_charges_e": [{"site": "Cu1", "mean": 2.0, "tensor": [[2.5, 0.02, 0], [-0.02, 2.5, 0], [0, 0, 1.0]]}, {"site": "Cu2", "mean": 1.98, "tensor": [[2.35, 0, 0], [0, 1.13, -0.22], [0, -0.28, 2.44]]}, {"site": "B1", "mean": 2.44, "tensor": [[2.51, 0, 0], [0, 2.39, 0.4], [0, 0.11, 2.42]]}, {"site": "B2", "mean": 2.43, "tensor": [[2.71, -0.18, 0.13], [0.14, 2.22, 0.22], [0.01, 0.05, 2.36]]}, {"site": "O1", "mean": -1.72, "tensor": [[-1.84, 0, 0], [0, -2.16, 0.39], [0, 0.37, -1.15]]}, {"site": "O2", "mean": -1.66, "tensor": [[-1.95, 0, 0], [0, -1.25, -0.67], [0, -0.58, -1.78]]}, {"site": "O3", "mean": -1.76, "tensor": [[-1.76, 0.14, -0.64], [0.1, -1.85, 0.14], [-0.61, 0.22, -1.66]]}, {"site": "O4", "mean": -1.69, "tensor": [[-1.84, 0.39, -0.06], [0.46, -1.33, -0.17], [-0.09, 0, -1.91]]}]}, "measured": ["Measured: refractive index 1.75 (at 589 nm).", "Measured: size of the birefringence 0.0031 (at 800 nm, 293 K, static birefringence at the 1.55 eV probe energy)."], "structure": {"cell": {"a": 11.483, "c": 5.626}, "sites": [["Cu", "4a", 0, 0, 0], ["Cu", "8d", 0.4182, 0.25, 0.125], ["B", "8d", 0.9995, 0.25, 0.125], ["B", "16e", 0.1477, 0.6851, 0.4473], ["O", "8d", 0.2528, 0.25, 0.125], ["O", "8d", 0.5837, 0.25, 0.125], ["O", "16e", 0.0697, 0.6588, 0.2448], ["O", "16e", 0.074, 0.1879, 0.2979]], "relaxed_in": "r²SCAN", "starting_structure": "a measured one from the Crystallography Open Database"}, "ground_state": {"method": "r²SCAN", "program": "dft", "energy_above_hull_meV_per_atom": 0, "magnetic_order": "ferrimagnetic", "kind_of_order_is_decided_in_this_method": false}, "notes_on_the_results": {"notes": ["Where the gap without exact exchange is narrow or closed, as it is here, HSE06's electronic permittivity can be far off.", "The remaining notes are on the crystal's structure and ground state.", "The magnetic order is undecided, since the lowest states are too close to rank with confidence.", "The gap depends on the order: in r²SCAN and on the same k-points, another state, with opposed spins and no net moment, has a gap that is 0.13 eV wider.", "Without a U, the gap in r²SCAN of a compound with moments on an open d shell can be several times too narrow."]}, "run_times": {"this_property": ["HSE06 single point (42 atoms, 24 k-points, spin-polarised): 1.9 min on 16 vCPUs (AMD EPYC).", "HSE06 DFPT permittivity and Born charges with their ground state (42 atoms, 24 k-points, spin-polarised): 48 min on 32 vCPUs (Intel Xeon).", "Together these used 26 vCPU-hours."]}}